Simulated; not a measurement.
{"formula": "Ti3IrCu2", "space_group": "Cmmm", "property": "relaxed structure and formation energy", "method": {"name": "r²SCAN", "program": "dft", "known_error": "On alloys and other crystals with few anions or none in our tests, it missed measured formation enthalpies by 0.05 eV per atom and volumes by 1.5% on average. Its competing phases and elements may have used any of our builds. Put on one zero, their energies agreed within 0.13 meV per atom in nine of ten, but about one magnetic run in fifty ended in another state."}, "notes": ["A learned potential took the relaxation's first steps, and DFT finished it. No distortion of lower symmetry was looked for, except any that an order of spins or orbitals brings, so the crystal may be unstable against one.", "The values with spin–orbit coupling rest on a further run, with no atom moved and the spins started along c. All the others leave it out.", "The hull is built from a list of measured and predicted phases of these elements, in the same method. Most of those were relaxed by a learned potential and then loosely by DFT, which in a few left the potential's cell as it was.", "In our tests the cohesive energies of 22 transition metals missed by 0.4 eV per atom on average, and a compound carries its elements' errors in proportion.", "The states at the Fermi level are averaged over about 0.1 eV.", "A label such as Ti1 counts that element's sites, in the structure's order.", "The formation energy is relative to ω-Ti (lower in r²SCAN than its usual form), fcc Ir and fcc Cu.", "Our list of phases has no other structure of this formula, so none was compared.", "r²SCAN can give a metal moments that are too large, or that the real one lacks, and can choose the wrong order."], "values": {"formation_energy_eV_per_atom": -0.402, "energy_above_hull_meV_per_atom": 53, "cohesive_energy_eV_per_atom": 5.23, "band_gap_eV": 0.0, "states_at_fermi_level_per_eV_per_atom": 0.74, "unenhanced_sommerfeld_coefficient_mJ_per_K2_per_mol_of_atoms": 1.74, "density_g_per_cm3": 8.87, "volume_Å3_per_atom": 14.45, "magnetic_order": "antiferromagnetic", "kind_of_order_is_decided_in_this_method": true, "net_moment_μB_per_formula_unit": 0.0, "formation_energy_with_spin_orbit_eV_per_atom": -0.401, "band_gap_with_spin_orbit_eV": 0.0, "states_at_fermi_level_with_spin_orbit_per_eV_per_atom": 0.75, "dimensions_of_bonding": 3, "is_polar": false, "nearest_neighbours_Å": {"Ti–Cu": 2.57, "Ti–Ir": 2.65}, "neighbours": {"Ti1": "4 Cu at 2.57 Å, 4 Ir at 2.65 Å and 6 Ti (2 at 3.01 and 4 at 3.16 Å)", "Ti2": "6 Cu (4 at 2.66 and 2 at 2.69 Å), 2 Ir at 2.74 Å and 6 Ti (2 at 2.98, 2 at 3.01 and 2 at 3.16 Å)", "Ir": "8 Ti (4 at 2.65 and 4 at 2.74 Å), 2 Ir at 3.01 Å and 4 Cu at 3.02 Å", "Cu": "8 Ti (2 at 2.57, 4 at 2.66 and 2 at 2.69 Å), 2 Cu at 3.01 Å and 2 Ir at 3.02 Å"}, "lowest_mixture_of_other_formulas": [{"formula": "TiCu2", "space_group": "Cmcm", "share_of_atoms": 0.5, "formation_energy_eV_per_atom": -0.129, "structure_is_from": "the Materials Project"}, {"formula": "Ti2Ir", "space_group": "I4/mmm", "share_of_atoms": 0.5, "formation_energy_eV_per_atom": -0.781, "structure_is_by_analogy": true}], "energy_above_that_mixture_meV_per_atom": 53}, "structure": {"cell": {"a": 4.357, "b": 13.21, "c": 3.012}, "sites": [["Ti", "2a", 0, 0, 0], ["Ti", "4i", 0, 0.3267, 0], ["Ir", "2c", 0.5, 0, 0.5], ["Cu", "4j", 0, 0.158, 0.5]], "relaxed_in": "r²SCAN", "before_relaxation": {"source": "a calculated one from the Alexandria database", "space_group": "Cmmm", "cell": {"a": 4.441, "b": 13.277, "c": 3.007}, "sites": [["Ti", "2a", 0, 0, 0], ["Ti", "4i", 0, 0.3345, 0], ["Ir", "2c", 0.5, 0, 0.5], ["Cu", "4j", 0, 0.1711, 0.5]]}}, "run_times": {"relaxation_and_ground_state": ["The learned potential PET-MAD, first guess at the structure, which DFT may not use (6 atoms): 10 s on 4 vCPUs (AMD EPYC).", "r²SCAN single point, 11 runs: from 7 s (6 atoms, 360 k-points, light settings) to 31 s (6 atoms, 1,080 k-points, spin-polarised) on 4 vCPUs (AMD EPYC), summing to 3.5 min.", "r²SCAN single point, 5 runs (12 atoms, spin-polarised): from 13 s to 20 s (both of those: 192 k-points, light settings) on 16 vCPUs (AMD EPYC), summing to 78 s.", "r²SCAN relaxation, 2 runs (6 atoms): 11 s (1,080 k-points, 5 steps) and 12 s (432 k-points, spin-polarised, 7 steps) on 16 vCPUs (AMD EPYC).", "r²SCAN relaxation (6 atoms, 432 k-points, 8 steps): 25 s on 4 vCPUs (AMD EPYC).", "r²SCAN single point, 2 runs (12 atoms, 192 k-points, spin-polarised, light settings): 85 to 97 s each on 4 vCPUs (AMD EPYC).", "r²SCAN relaxation, 2 runs (12 atoms, 216 k-points, spin-polarised): 5.0 min (12 steps) and 5.3 min (13 steps) on 16 vCPUs (AMD EPYC).", "r²SCAN single point with band energies (12 atoms, 540 k-points, bands at 252 k-points, spin-polarised): 44 s on 16 vCPUs (AMD EPYC).", "r²SCAN single point with density of states (12 atoms, 120 k-points, 960-point k-mesh for the density of states, spin-polarised): 24 s on 16 vCPUs (AMD EPYC).", "r²SCAN+SOC single point with density of states (12 atoms, 120 k-points, 960-point k-mesh for the density of states): 62 s on 16 vCPUs (AMD EPYC).", "Together these used 4.2 vCPU-hours."]}}